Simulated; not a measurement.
{"material": "amorphous Pr₀.₆Mg₀.₄O₁.₃ on GaN", "family": "amorphous insulators on GaN and silicon carbide", "design": {"channel": "GaN", "host": "Pr", "guest": "Mg", "share": 0.4, "nitrogen": 0}, "what": "one periodic stack of amorphous Pr₀.₆Mg₀.₄O₁.₃ and GaN(0001), with two interfaces", "formula": "Ga120Mg19Pr28H18N120O70", "method": "Quenched from the melt with the learned potential PET-MAD, and partly relaxed in r²SCAN (our DFT code) with the channel's inner planes held. The barriers use this stack's line-up, HSE06 edges for the channel, and dielectric-dependent PBE0 edges for the vibrating glass. The channel is two mirrored halves, whose backs are capped with hydrogen and face each other across a gap.", "check_against_measurements": {"summary": "Barriers for holes were compared with 18 photoemission values from three groups, mostly of simple oxides on GaN. A change of insulator within one group's values was 0.63 eV off, against 1.03 eV for predicting no change, but among the metal oxides alone it was hardly better than predicting no change. Barriers for electrons failed the same check (1.6 eV off, no better than no change), and oxynitrides, the interface's own dipole and the other properties are unchecked.", "properties": {"barrier for holes": {"bar": "missed, with an error in a change of 0.63 eV, where 0.5 was allowed and predicting no change gives 1.03", "least_change_taken_as_resolved": "0.65 eV"}}, "failed": {"barrier for electrons": "an error in a change of 1.63 eV, against a bar of 0.50 and 1.60 for predicting no change"}}, "known_limit": "Against 12 measured cases on GaN and SiC, ten of this method's conduction edges were within about 0.8 eV, as often high as low. MgO's was about 3 eV too low, and that of an oxide of Al and Ti 1.5 eV too high. So a change in the barrier for electrons between insulators was no better than predicting none. Where our DFT code holds a lanthanide's 4f shell in the core, it uses pslibrary's PAW files with an added f projector. That projector was set by agreement with VASP, so a repeat in VASP isn't wholly independent.", "caveats": ["The learned potential treated Pr as La. DFT has Pr with its 4f shell in the core, so the edges leave out any 4f levels.", "By our own rule, a cell is partly crystallised if its cations' strongest Bragg peak is over half a perfect crystal's. Glassy ones have 0.15 to 0.4 of it, and some lie between.", "The hybrid's gaps of these glasses can miss those of real films by about 2 eV either way. Silica's is 9.9 eV against a measured 8.9 (Afanas'ev and Stesmans, 2000), and MgO's barriers on GaN are 2.3 eV for holes and 0.1 for electrons, against a measured 1.2 and 2.8 (Supardan and colleagues, 2019)."], "quench_ps": 14.1, "partly_crystallised": false, "strongest_bragg_peak_of_the_cations": 0.213, "barriers_ev": {"electrons": 1.324, "holes": 0.567}, "r2scan_gap_at_one_k_point_ev": 2.246, "largest_force_left_ev_angstrom": 0.107, "structure_from_learned_potential": {"lattice_angstrom": [[9.567, 5.524, 0.0], [-9.567, 5.524, 0.0], [0.0, 0.0, 48.357]], "sites_fractional": [["Ga", 0.0018, 0.497, 0.5704], ["Ga", 0.1557, 0.817, 0.5787], ["Ga", 0.0078, 0.0019, 0.5831], ["Ga", 0.1637, 0.3278, 0.5828], ["Ga", 0.3365, 0.6638, 0.5719], ["Ga", 0.3338, 0.1614, 0.5838], ["Ga", 0.4925, 0.4895, 0.5807], ["Ga", 0.6708, 0.8272, 0.5819], ["Ga", 0.4964, 0.9984, 0.5827], ["Ga", 0.6646, 0.3296, 0.5803], ["Ga", 0.8309, 0.6672, 0.5808], ["Ga", 0.8216, 0.1568, 0.5808], ["N", 0.1701, 0.6612, 0.563], ["N", 0.3262, 0.9903, 0.5686], ["N", 0.171, 0.167, 0.5682], ["N", 0.3267, 0.4926, 0.5666], ["N", 0.504, 0.8334, 0.5684], ["N", 0.4969, 0.3258, 0.5672], ["N", 0.6607, 0.6583, 0.5671], ["N", 0.8356, 0.996, 0.5681], ["N", 0.6594, 0.1611, 0.5667], ["N", 0.8348, 0.5008, 0.5668], ["N", 0.9968, 0.8314, 0.5669], ["N", 0.9949, 0.325, 0.5674], ["Ga", 0.1677, 0.6683, 0.5232], ["Ga", 0.3332, 0.0002, 0.5276], ["Ga", 0.1677, 0.1657, 0.5277], ["Ga", 0.3325, 0.4964, 0.5257], ["Ga", 0.5037, 0.8368, 0.5263], ["Ga", 0.4987, 0.3313, 0.527], ["Ga", 0.6656, 0.6657, 0.5269], ["Ga", 0.8345, 0.9991, 0.5274], ["Ga", 0.6657, 0.1661, 0.5267], ["Ga", 0.8305, 0.5003, 0.5256], ["Ga", 0.999, 0.8339, 0.5267], ["Ga", 0.9997, 0.3289, 0.5259], ["N", 0.0, 0.5, 0.5133], ["N", 0.1667, 0.8333, 0.5133], ["N", 0.0, 0.0, 0.5133], ["N", 0.1667, 0.3333, 0.5133], ["N", 0.3333, 0.6667, 0.5133], ["N", 0.3333, 0.1667, 0.5133], ["N", 0.5, 0.5, 0.5133], ["N", 0.6667, 0.8333, 0.5133], ["N", 0.5, 0.0, 0.5133], ["N", 0.6667, 0.3333, 0.5133], ["N", 0.8333, 0.6667, 0.5133], ["N", 0.8333, 0.1667, 0.5133], ["Ga", 0.0, 0.5, 0.4728], ["Ga", 0.1667, 0.8333, 0.4728], ["Ga", 0.0, 0.0, 0.4728], ["Ga", 0.1667, 0.3333, 0.4728], ["Ga", 0.3333, 0.6667, 0.4728], ["Ga", 0.3333, 0.1667, 0.4728], ["Ga", 0.5, 0.5, 0.4728], ["Ga", 0.6667, 0.8333, 0.4728], ["Ga", 0.5, 0.0, 0.4728], ["Ga", 0.6667, 0.3333, 0.4728], ["Ga", 0.8333, 0.6667, 0.4728], ["Ga", 0.8333, 0.1667, 0.4728], ["N", 0.1667, 0.6667, 0.4596], ["N", 0.3333, 1.0, 0.4596], ["N", 0.1667, 0.1667, 0.4596], ["N", 0.3333, 0.5, 0.4596], ["N", 0.5, 0.8333, 0.4596], ["N", 0.5, 0.3333, 0.4596], ["N", 0.6667, 0.6667, 0.4596], ["N", 0.8333, 1.0, 0.4596], ["N", 0.6667, 0.1667, 0.4596], ["N", 0.8333, 0.5, 0.4596], ["N", 0.0, 0.8333, 0.4596], ["N", 1.0, 0.3333, 0.4596], ["Ga", 0.1667, 0.6667, 0.4191], ["Ga", 0.3333, 1.0, 0.4191], ["Ga", 0.1667, 0.1667, 0.4191], ["Ga", 0.3333, 0.5, 0.4191], ["Ga", 0.5, 0.8333, 0.4191], ["Ga", 0.5, 0.3333, 0.4191], ["Ga", 0.6667, 0.6667, 0.4191], ["Ga", 0.8333, 1.0, 0.4191], ["Ga", 0.6667, 0.1667, 0.4191], ["Ga", 0.8333, 0.5, 0.4191], ["Ga", 0.0, 0.8333, 0.4191], ["Ga", 1.0, 0.3333, 0.4191], ["N", 0.0, 0.5, 0.4059], ["N", 0.1667, 0.8333, 0.4059], ["N", 0.0, 0.0, 0.4059], ["N", 0.1667, 0.3333, 0.4059], ["N", 0.3333, 0.6667, 0.4059], ["N", 0.3333, 0.1667, 0.4059], ["N", 0.5, 0.5, 0.4059], ["N", 0.6667, 0.8333, 0.4059], ["N", 0.5, 0.0, 0.4059], ["N", 0.6667, 0.3333, 0.4059], ["N", 0.8333, 0.6667, 0.4059], ["N", 0.8333, 0.1667, 0.4059], ["Ga", 0.0, 0.5, 0.3654], ["Ga", 0.1667, 0.8333, 0.3654], ["Ga", 0.0, 0.0, 0.3654], ["Ga", 0.1667, 0.3333, 0.3654], ["Ga", 0.3333, 0.6667, 0.3654], ["Ga", 0.3333, 0.1667, 0.3654], ["Ga", 0.5, 0.5, 0.3654], ["Ga", 0.6667, 0.8333, 0.3654], ["Ga", 0.5, 0.0, 0.3654], ["Ga", 0.6667, 0.3333, 0.3654], ["Ga", 0.8333, 0.6667, 0.3654], ["Ga", 0.8333, 0.1667, 0.3654], ["N", 0.1667, 0.6667, 0.3521], ["N", 0.3333, 1.0, 0.3521], ["N", 0.1667, 0.1667, 0.3521], ["N", 0.3333, 0.5, 0.3521], ["N", 0.5, 0.8333, 0.3521], ["N", 0.5, 0.3333, 0.3521], ["N", 0.6667, 0.6667, 0.3521], ["N", 0.8333, 1.0, 0.3521], ["N", 0.6667, 0.1667, 0.3521], ["N", 0.8333, 0.5, 0.3521], ["N", 0.0, 0.8333, 0.3521], ["N", 1.0, 0.3333, 0.3521], ["H", 0.3333, 1.0, 0.3311], ["H", 0.1667, 0.1667, 0.3311], ["H", 0.3333, 0.5, 0.3311], ["H", 0.5, 0.8333, 0.3311], ["H", 0.6667, 0.6667, 0.3311], ["H", 0.6667, 0.1667, 0.3311], ["H", 0.8333, 0.5, 0.3311], ["H", 0.0, 0.8333, 0.3311], ["H", 1.0, 0.3333, 0.3311], ["Ga", 0.9943, 0.4997, 0.9989], ["Ga", 0.1691, 0.8331, 0.9992], ["Ga", 0.0008, 0.0052, 0.0009], ["Ga", 0.1684, 0.3394, 0.9969], ["Ga", 0.3338, 0.6686, 0.9993], ["Ga", 0.3325, 0.1722, 0.9995], ["Ga", 0.5048, 0.5064, 0.999], ["Ga", 0.6653, 0.8349, 0.0046], ["Ga", 0.5028, 0.0013, 0.0088], ["Ga", 0.6622, 0.3324, 0.9993], ["Ga", 0.8339, 0.6704, 0.9999], ["Ga", 0.8385, 0.17, 0.0003], ["N", 0.1644, 0.6656, 0.0124], ["N", 0.3347, 0.004, 0.0127], ["N", 0.1672, 0.173, 0.0127], ["N", 0.3353, 0.5026, 0.0122], ["N", 0.4941, 0.8314, 0.0158], ["N", 0.499, 0.3359, 0.013], ["N", 0.6682, 0.6681, 0.0142], ["N", 0.8353, 0.0041, 0.0148], ["N", 0.6701, 0.1694, 0.0138], ["N", 0.8293, 0.5002, 0.0129], ["N", 0.0039, 0.8373, 0.0129], ["N", 0.0037, 0.3379, 0.0127], ["Ga", 0.1662, 0.6661, 0.0531], ["Ga", 0.3309, 0.0005, 0.0544], ["Ga", 0.1667, 0.1685, 0.0533], ["Ga", 0.3334, 0.4996, 0.0529], ["Ga", 0.4984, 0.8308, 0.0557], ["Ga", 0.5001, 0.3341, 0.0533], ["Ga", 0.6668, 0.6653, 0.0542], ["Ga", 0.8346, 0.0014, 0.0545], ["Ga", 0.6698, 0.1696, 0.0547], ["Ga", 0.8334, 0.5003, 0.0533], ["Ga", 0.0001, 0.8336, 0.0534], ["Ga", 0.002, 0.3347, 0.0532], ["N", 0.0, 0.5, 0.0669], ["N", 0.1667, 0.8333, 0.0669], ["N", 0.0, 0.0, 0.0669], ["N", 0.1667, 0.3333, 0.0669], ["N", 0.3333, 0.6667, 0.0669], ["N", 0.3333, 0.1667, 0.0669], ["N", 0.5, 0.5, 0.0669], ["N", 0.6667, 0.8333, 0.0669], ["N", 0.5, 0.0, 0.0669], ["N", 0.6667, 0.3333, 0.0669], ["N", 0.8333, 0.6667, 0.0669], ["N", 0.8333, 0.1667, 0.0669], ["Ga", 0.0, 0.5, 0.1074], ["Ga", 0.1667, 0.8333, 0.1074], ["Ga", 0.0, 0.0, 0.1074], ["Ga", 0.1667, 0.3333, 0.1074], ["Ga", 0.3333, 0.6667, 0.1074], ["Ga", 0.3333, 0.1667, 0.1074], ["Ga", 0.5, 0.5, 0.1074], ["Ga", 0.6667, 0.8333, 0.1074], ["Ga", 0.5, 0.0, 0.1074], ["Ga", 0.6667, 0.3333, 0.1074], ["Ga", 0.8333, 0.6667, 0.1074], ["Ga", 0.8333, 0.1667, 0.1074], ["N", 0.1667, 0.6667, 0.1207], ["N", 0.3333, 1.0, 0.1207], ["N", 0.1667, 0.1667, 0.1207], ["N", 0.3333, 0.5, 0.1207], ["N", 0.5, 0.8333, 0.1207], ["N", 0.5, 0.3333, 0.1207], ["N", 0.6667, 0.6667, 0.1207], ["N", 0.8333, 1.0, 0.1207], ["N", 0.6667, 0.1667, 0.1207], ["N", 0.8333, 0.5, 0.1207], ["N", 0.0, 0.8333, 0.1207], ["N", 1.0, 0.3333, 0.1207], ["Ga", 0.1667, 0.6667, 0.1611], ["Ga", 0.3333, 1.0, 0.1611], ["Ga", 0.1667, 0.1667, 0.1611], ["Ga", 0.3333, 0.5, 0.1611], ["Ga", 0.5, 0.8333, 0.1611], ["Ga", 0.5, 0.3333, 0.1611], ["Ga", 0.6667, 0.6667, 0.1611], ["Ga", 0.8333, 1.0, 0.1611], ["Ga", 0.6667, 0.1667, 0.1611], ["Ga", 0.8333, 0.5, 0.1611], ["Ga", 0.0, 0.8333, 0.1611], ["Ga", 1.0, 0.3333, 0.1611], ["N", 0.0, 0.5, 0.1744], ["N", 0.1667, 0.8333, 0.1744], ["N", 0.0, 0.0, 0.1744], ["N", 0.1667, 0.3333, 0.1744], ["N", 0.3333, 0.6667, 0.1744], ["N", 0.3333, 0.1667, 0.1744], ["N", 0.5, 0.5, 0.1744], ["N", 0.6667, 0.8333, 0.1744], ["N", 0.5, 0.0, 0.1744], ["N", 0.6667, 0.3333, 0.1744], ["N", 0.8333, 0.6667, 0.1744], ["N", 0.8333, 0.1667, 0.1744], ["Ga", 0.0, 0.5, 0.2148], ["Ga", 0.1667, 0.8333, 0.2148], ["Ga", 0.0, 0.0, 0.2148], ["Ga", 0.1667, 0.3333, 0.2148], ["Ga", 0.3333, 0.6667, 0.2148], ["Ga", 0.3333, 0.1667, 0.2148], ["Ga", 0.5, 0.5, 0.2148], ["Ga", 0.6667, 0.8333, 0.2148], ["Ga", 0.5, 0.0, 0.2148], ["Ga", 0.6667, 0.3333, 0.2148], ["Ga", 0.8333, 0.6667, 0.2148], ["Ga", 0.8333, 0.1667, 0.2148], ["N", 0.1667, 0.6667, 0.2281], ["N", 0.3333, 1.0, 0.2281], ["N", 0.1667, 0.1667, 0.2281], ["N", 0.3333, 0.5, 0.2281], ["N", 0.5, 0.8333, 0.2281], ["N", 0.5, 0.3333, 0.2281], ["N", 0.6667, 0.6667, 0.2281], ["N", 0.8333, 1.0, 0.2281], ["N", 0.6667, 0.1667, 0.2281], ["N", 0.8333, 0.5, 0.2281], ["N", 0.0, 0.8333, 0.2281], ["N", 1.0, 0.3333, 0.2281], ["H", 0.3333, 1.0, 0.2492], ["H", 0.1667, 0.1667, 0.2492], ["H", 0.3333, 0.5, 0.2492], ["H", 0.5, 0.8333, 0.2492], ["H", 0.6667, 0.6667, 0.2492], ["H", 0.6667, 0.1667, 0.2492], ["H", 0.8333, 0.5, 0.2492], ["H", 0.0, 0.8333, 0.2492], ["H", 1.0, 0.3333, 0.2492], ["Pr", 0.3948, 0.8557, 0.8574], ["O", 0.5408, 0.9279, 0.7547], ["O", 0.1094, 0.7009, 0.8546], ["Mg", 0.7891, 0.9523, 0.8761], ["O", 0.787, 0.4146, 0.8309], ["Pr", 0.0577, 0.8648, 0.8739], ["Pr", 0.1859, 0.3712, 0.7976], ["O", 0.1859, 0.0264, 0.8351], ["Mg", 0.8086, 0.9901, 0.9522], ["O", 0.9793, 0.8433, 0.7942], ["O", 0.9958, 0.076, 0.875], ["O", 0.2891, 0.9871, 0.7405], ["Mg", 0.0087, 0.8483, 0.9496], ["O", 0.3145, 0.2922, 0.9063], ["Mg", 0.1874, 0.0064, 0.7096], ["O", 0.341, 0.6783, 0.9613], ["Mg", 0.5285, 0.4747, 0.7681], ["O", 0.394, 0.6763, 0.8294], ["Pr", 0.628, 0.7421, 0.823], ["Pr", 0.4432, 0.9459, 0.7136], ["Pr", 0.8776, 0.2331, 0.702], ["O", 0.7645, 0.9241, 0.7912], ["O", 0.1122, 0.9617, 0.9177], ["O", 0.7991, 0.7814, 0.6745], ["O", 0.4571, 0.3603, 0.6718], ["O", 0.5193, 0.5149, 0.9606], ["O", 0.8, 0.2281, 0.7711], ["Mg", 0.9641, 0.426, 0.7571], ["O", 0.8761, 0.0734, 0.6676], ["O", 0.8425, 0.6851, 0.9619], ["O", 0.7446, 0.4687, 0.6679], ["O", 0.0594, 0.6869, 0.6707], ["O", 0.115, 0.7235, 0.6121], ["Pr", 0.3816, 0.1935, 0.8549], ["Mg", 0.9128, 0.9587, 0.6963], ["Mg", 0.0648, 0.2612, 0.861], ["O", 0.1359, 0.3132, 0.62], ["O", 0.4722, 0.3107, 0.7939], ["O", 0.8767, 0.6346, 0.8922], ["Mg", 0.6348, 0.4459, 0.8165], ["O", 0.2547, 0.6917, 0.7332], ["Pr", 0.5583, 0.2319, 0.6545], ["O", 0.3362, 0.0042, 0.8848], ["O", 0.1869, 0.358, 0.9575], ["O", 0.4837, 0.9873, 0.6208], ["Pr", 0.1858, 0.5824, 0.6858], ["Pr", 0.2567, 0.8894, 0.6441], ["O", 0.6816, 0.8129, 0.62], ["Mg", 0.8108, 0.3025, 0.9457], ["Pr", 0.0776, 0.1582, 0.9207], ["Pr", 0.2346, 0.228, 0.6525], ["O", 0.9847, 0.0027, 0.9627], ["O", 0.083, 0.336, 0.7462], ["Mg", 0.469, 0.4503, 0.7064], ["Mg", 0.7183, 0.6285, 0.8734], ["O", 0.7942, 0.3599, 0.9088], ["O", 0.2451, 0.3212, 0.8434], ["Mg", 0.7415, 0.0319, 0.7604], ["Pr", 0.7278, 0.1808, 0.8159], ["O", 0.2231, 0.8214, 0.7872], ["Mg", 0.0635, 0.1534, 0.7412], ["Pr", 0.8281, 0.7774, 0.7593], ["O", 0.3606, 0.6911, 0.8977], ["Pr", 0.3709, 0.499, 0.8749], ["Pr", 0.9809, 0.0208, 0.8181], ["Pr", 0.713, 0.5066, 0.9323], ["O", 0.8476, 0.1704, 0.9623], ["O", 0.3228, 0.4907, 0.7017], ["Pr", 0.9201, 0.5245, 0.6358], ["O", 0.9926, 0.3793, 0.6625], ["O", 0.6455, 0.8544, 0.9686], ["O", 0.6517, 0.3085, 0.9617], ["O", 0.4516, 0.4649, 0.6171], ["Pr", 0.8602, 0.6, 0.7064], ["O", 0.3806, 0.5281, 0.769], ["Mg", 0.2581, 0.5016, 0.7378], ["O", 0.6822, 0.6076, 0.7923], ["O", 0.5665, 0.5071, 0.8482], ["Pr", 0.5437, 0.7319, 0.9311], ["O", 0.4729, 0.0789, 0.8285], ["O", 0.0982, 0.3894, 0.8921], ["O", 0.9718, 0.4815, 0.9607], ["O", 0.79, 0.1412, 0.6178], ["O", 0.0086, 0.8406, 0.7231], ["O", 0.1106, 0.5249, 0.7886], ["O", 0.827, 0.6697, 0.619], ["O", 0.585, 0.5842, 0.9031], ["Pr", 0.0074, 0.6502, 0.8061], ["Pr", 0.3359, 0.0231, 0.9324], ["Mg", 0.3597, 0.3543, 0.9456], ["Pr", 0.3687, 0.7405, 0.7796], ["O", 0.6413, 0.941, 0.8511], ["O", 0.7604, 0.9298, 0.9149], ["O", 0.0338, 0.005, 0.6209], ["O", 0.8589, 0.0157, 0.732], ["O", 0.6242, 0.5297, 0.7315], ["Pr", 0.3041, 0.068, 0.7871], ["Mg", 0.133, 0.7797, 0.7474], ["Mg", 0.9562, 0.2208, 0.6387], ["O", 0.178, 0.8448, 0.961], ["O", 0.3247, 0.0444, 0.6803], ["O", 0.8179, 0.8094, 0.8542], ["O", 0.1129, 0.126, 0.702], ["O", 0.6881, 0.356, 0.6173], ["O", 0.6395, 0.1153, 0.6862], ["Mg", 0.8711, 0.8542, 0.637], ["O", 0.387, 0.808, 0.6714], ["O", 0.3241, 0.1775, 0.9613], ["Pr", 0.6388, 0.9548, 0.6492], ["O", 0.3432, 0.1473, 0.6222], ["Pr", 0.6191, 0.579, 0.6475], ["Pr", 0.1622, 0.5471, 0.9335], ["Pr", 0.9279, 0.4701, 0.8727], ["O", 0.1312, 0.1439, 0.7795], ["O", 0.9427, 0.6157, 0.759], ["O", 0.9551, 0.2351, 0.8283], ["O", 0.9525, 0.4559, 0.7157]]}, "structure_after_r2scan": {"lattice_angstrom": [[9.567, 5.524, 0.0], [-9.567, 5.524, 0.0], [0.0, 0.0, 48.357]], "sites_fractional": [["Ga", 0.0023, 0.4989, 0.5715], ["Ga", 0.1564, 0.8182, 0.5792], ["Ga", 0.0106, 0.0026, 0.5834], ["Ga", 0.1647, 0.3286, 0.5833], ["Ga", 0.3364, 0.6645, 0.573], ["Ga", 0.3353, 0.1651, 0.5847], ["Ga", 0.4936, 0.4926, 0.5808], ["Ga", 0.6695, 0.8299, 0.5822], ["Ga", 0.4971, 0.0003, 0.5832], ["Ga", 0.6668, 0.3314, 0.5815], ["Ga", 0.8303, 0.6699, 0.5808], ["Ga", 0.8227, 0.1574, 0.5811], ["N", 0.1706, 0.6627, 0.5634], ["N", 0.3267, 0.9926, 0.569], ["N", 0.1725, 0.1686, 0.5683], ["N", 0.3265, 0.4936, 0.5664], ["N", 0.5031, 0.8348, 0.5682], ["N", 0.4993, 0.3283, 0.5677], ["N", 0.661, 0.6616, 0.567], ["N", 0.8374, 0.997, 0.5683], ["N", 0.6606, 0.163, 0.5669], ["N", 0.8354, 0.5031, 0.5671], ["N", 0.9979, 0.832, 0.5668], ["N", 0.9957, 0.327, 0.5676], ["Ga", 0.1679, 0.6683, 0.5237], ["Ga", 0.3332, 0.0006, 0.5281], ["Ga", 0.168, 0.1661, 0.528], ["Ga", 0.3322, 0.4968, 0.5261], ["Ga", 0.5034, 0.8367, 0.5267], ["Ga", 0.499, 0.3315, 0.5276], ["Ga", 0.6656, 0.6662, 0.5271], ["Ga", 0.8349, 0.9992, 0.5278], ["Ga", 0.6655, 0.1663, 0.5271], ["Ga", 0.8307, 0.5006, 0.5261], ["Ga", 0.9992, 0.834, 0.5269], ["Ga", 0.9997, 0.3294, 0.5264], ["N", 0.0, 0.5, 0.5133], ["N", 0.1667, 0.8333, 0.5133], ["N", 0.0, 0.0, 0.5133], ["N", 0.1667, 0.3333, 0.5133], ["N", 0.3333, 0.6667, 0.5133], ["N", 0.3333, 0.1667, 0.5133], ["N", 0.5, 0.5, 0.5133], ["N", 0.6667, 0.8333, 0.5133], ["N", 0.5, 0.0, 0.5133], ["N", 0.6667, 0.3333, 0.5133], ["N", 0.8333, 0.6667, 0.5133], ["N", 0.8333, 0.1667, 0.5133], ["Ga", 0.0, 0.5, 0.4728], ["Ga", 0.1667, 0.8333, 0.4728], ["Ga", 0.0, 0.0, 0.4728], ["Ga", 0.1667, 0.3333, 0.4728], ["Ga", 0.3333, 0.6667, 0.4728], ["Ga", 0.3333, 0.1667, 0.4728], ["Ga", 0.5, 0.5, 0.4728], ["Ga", 0.6667, 0.8333, 0.4728], ["Ga", 0.5, 0.0, 0.4728], ["Ga", 0.6667, 0.3333, 0.4728], ["Ga", 0.8333, 0.6667, 0.4728], ["Ga", 0.8333, 0.1667, 0.4728], ["N", 0.1667, 0.6667, 0.4596], ["N", 0.3333, 1.0, 0.4596], ["N", 0.1667, 0.1667, 0.4596], ["N", 0.3333, 0.5, 0.4596], ["N", 0.5, 0.8333, 0.4596], ["N", 0.5, 0.3333, 0.4596], ["N", 0.6667, 0.6667, 0.4596], ["N", 0.8333, 1.0, 0.4596], ["N", 0.6667, 0.1667, 0.4596], ["N", 0.8333, 0.5, 0.4596], ["N", 0.0, 0.8333, 0.4596], ["N", 1.0, 0.3333, 0.4596], ["Ga", 0.1667, 0.6667, 0.4191], ["Ga", 0.3333, 1.0, 0.4191], ["Ga", 0.1667, 0.1667, 0.4191], ["Ga", 0.3333, 0.5, 0.4191], ["Ga", 0.5, 0.8333, 0.4191], ["Ga", 0.5, 0.3333, 0.4191], ["Ga", 0.6667, 0.6667, 0.4191], ["Ga", 0.8333, 1.0, 0.4191], ["Ga", 0.6667, 0.1667, 0.4191], ["Ga", 0.8333, 0.5, 0.4191], ["Ga", 0.0, 0.8333, 0.4191], ["Ga", 1.0, 0.3333, 0.4191], ["N", 0.0, 0.5, 0.4059], ["N", 0.1667, 0.8333, 0.4059], ["N", 0.0, 0.0, 0.4059], ["N", 0.1667, 0.3333, 0.4059], ["N", 0.3333, 0.6667, 0.4059], ["N", 0.3333, 0.1667, 0.4059], ["N", 0.5, 0.5, 0.4059], ["N", 0.6667, 0.8333, 0.4059], ["N", 0.5, 0.0, 0.4059], ["N", 0.6667, 0.3333, 0.4059], ["N", 0.8333, 0.6667, 0.4059], ["N", 0.8333, 0.1667, 0.4059], ["Ga", 0.0, 0.5, 0.3654], ["Ga", 0.1667, 0.8333, 0.3654], ["Ga", 0.0, 0.0, 0.3654], ["Ga", 0.1667, 0.3333, 0.3654], ["Ga", 0.3333, 0.6667, 0.3654], ["Ga", 0.3333, 0.1667, 0.3654], ["Ga", 0.5, 0.5, 0.3654], ["Ga", 0.6667, 0.8333, 0.3654], ["Ga", 0.5, 0.0, 0.3654], ["Ga", 0.6667, 0.3333, 0.3654], ["Ga", 0.8333, 0.6667, 0.3654], ["Ga", 0.8333, 0.1667, 0.3654], ["N", 0.1667, 0.6667, 0.3521], ["N", 0.3333, 1.0, 0.3521], ["N", 0.1667, 0.1667, 0.3521], ["N", 0.3333, 0.5, 0.3521], ["N", 0.5, 0.8333, 0.3521], ["N", 0.5, 0.3333, 0.3521], ["N", 0.6667, 0.6667, 0.3521], ["N", 0.8333, 1.0, 0.3521], ["N", 0.6667, 0.1667, 0.3521], ["N", 0.8333, 0.5, 0.3521], ["N", 0.0, 0.8333, 0.3521], ["N", 1.0, 0.3333, 0.3521], ["H", 0.3333, 1.0, 0.3311], ["H", 0.1667, 0.1667, 0.3311], ["H", 0.3333, 0.5, 0.3311], ["H", 0.5, 0.8333, 0.3311], ["H", 0.6667, 0.6667, 0.3311], ["H", 0.6667, 0.1667, 0.3311], ["H", 0.8333, 0.5, 0.3311], ["H", 0.0, 0.8333, 0.3311], ["H", 1.0, 0.3333, 0.3311], ["Ga", 0.9958, 0.5024, 0.9988], ["Ga", 0.1693, 0.8338, 0.9987], ["Ga", 0.001, 0.0066, 0.0005], ["Ga", 0.1691, 0.3411, 0.9962], ["Ga", 0.3345, 0.6693, 0.9993], ["Ga", 0.3343, 0.1747, 0.9985], ["Ga", 0.5053, 0.5082, 0.9984], ["Ga", 0.6642, 0.838, 0.0037], ["Ga", 0.5045, 0.001, 0.0073], ["Ga", 0.6632, 0.3352, 0.9987], ["Ga", 0.8343, 0.6717, 0.9997], ["Ga", 0.8398, 0.1727, 0.9995], ["N", 0.1656, 0.6676, 0.0125], ["N", 0.3362, 0.0056, 0.0119], ["N", 0.1683, 0.1743, 0.0122], ["N", 0.3355, 0.5027, 0.0121], ["N", 0.4934, 0.8315, 0.0162], ["N", 0.5, 0.3381, 0.0127], ["N", 0.6686, 0.6716, 0.0136], ["N", 0.8357, 0.0061, 0.0145], ["N", 0.6708, 0.1709, 0.0131], ["N", 0.8303, 0.5023, 0.0129], ["N", 0.0046, 0.8388, 0.0127], ["N", 0.0049, 0.3397, 0.0125], ["Ga", 0.1663, 0.6664, 0.053], ["Ga", 0.3316, 0.0007, 0.0537], ["Ga", 0.1669, 0.1689, 0.0528], ["Ga", 0.3333, 0.4995, 0.0526], ["Ga", 0.4983, 0.8312, 0.0556], ["Ga", 0.5001, 0.3345, 0.053], ["Ga", 0.6667, 0.666, 0.0537], ["Ga", 0.8345, 0.0016, 0.0541], ["Ga", 0.6696, 0.1695, 0.0541], ["Ga", 0.8333, 0.5005, 0.0531], ["Ga", 0.0002, 0.8338, 0.0531], ["Ga", 0.0021, 0.3349, 0.0528], ["N", 0.0, 0.5, 0.0669], ["N", 0.1667, 0.8333, 0.0669], ["N", 0.0, 0.0, 0.0669], ["N", 0.1667, 0.3333, 0.0669], ["N", 0.3333, 0.6667, 0.0669], ["N", 0.3333, 0.1667, 0.0669], ["N", 0.5, 0.5, 0.0669], ["N", 0.6667, 0.8333, 0.0669], ["N", 0.5, 0.0, 0.0669], ["N", 0.6667, 0.3333, 0.0669], ["N", 0.8333, 0.6667, 0.0669], ["N", 0.8333, 0.1667, 0.0669], ["Ga", 0.0, 0.5, 0.1074], ["Ga", 0.1667, 0.8333, 0.1074], ["Ga", 0.0, 0.0, 0.1074], ["Ga", 0.1667, 0.3333, 0.1074], ["Ga", 0.3333, 0.6667, 0.1074], ["Ga", 0.3333, 0.1667, 0.1074], ["Ga", 0.5, 0.5, 0.1074], ["Ga", 0.6667, 0.8333, 0.1074], ["Ga", 0.5, 0.0, 0.1074], ["Ga", 0.6667, 0.3333, 0.1074], ["Ga", 0.8333, 0.6667, 0.1074], ["Ga", 0.8333, 0.1667, 0.1074], ["N", 0.1667, 0.6667, 0.1207], ["N", 0.3333, 1.0, 0.1207], ["N", 0.1667, 0.1667, 0.1207], ["N", 0.3333, 0.5, 0.1207], ["N", 0.5, 0.8333, 0.1207], ["N", 0.5, 0.3333, 0.1207], ["N", 0.6667, 0.6667, 0.1207], ["N", 0.8333, 1.0, 0.1207], ["N", 0.6667, 0.1667, 0.1207], ["N", 0.8333, 0.5, 0.1207], ["N", 0.0, 0.8333, 0.1207], ["N", 1.0, 0.3333, 0.1207], ["Ga", 0.1667, 0.6667, 0.1611], ["Ga", 0.3333, 1.0, 0.1611], ["Ga", 0.1667, 0.1667, 0.1611], ["Ga", 0.3333, 0.5, 0.1611], ["Ga", 0.5, 0.8333, 0.1611], ["Ga", 0.5, 0.3333, 0.1611], ["Ga", 0.6667, 0.6667, 0.1611], ["Ga", 0.8333, 1.0, 0.1611], ["Ga", 0.6667, 0.1667, 0.1611], ["Ga", 0.8333, 0.5, 0.1611], ["Ga", 0.0, 0.8333, 0.1611], ["Ga", 1.0, 0.3333, 0.1611], ["N", 0.0, 0.5, 0.1744], ["N", 0.1667, 0.8333, 0.1744], ["N", 0.0, 0.0, 0.1744], ["N", 0.1667, 0.3333, 0.1744], ["N", 0.3333, 0.6667, 0.1744], ["N", 0.3333, 0.1667, 0.1744], ["N", 0.5, 0.5, 0.1744], ["N", 0.6667, 0.8333, 0.1744], ["N", 0.5, 0.0, 0.1744], ["N", 0.6667, 0.3333, 0.1744], ["N", 0.8333, 0.6667, 0.1744], ["N", 0.8333, 0.1667, 0.1744], ["Ga", 0.0, 0.5, 0.2148], ["Ga", 0.1667, 0.8333, 0.2148], ["Ga", 0.0, 0.0, 0.2148], ["Ga", 0.1667, 0.3333, 0.2148], ["Ga", 0.3333, 0.6667, 0.2148], ["Ga", 0.3333, 0.1667, 0.2148], ["Ga", 0.5, 0.5, 0.2148], ["Ga", 0.6667, 0.8333, 0.2148], ["Ga", 0.5, 0.0, 0.2148], ["Ga", 0.6667, 0.3333, 0.2148], ["Ga", 0.8333, 0.6667, 0.2148], ["Ga", 0.8333, 0.1667, 0.2148], ["N", 0.1667, 0.6667, 0.2281], ["N", 0.3333, 1.0, 0.2281], ["N", 0.1667, 0.1667, 0.2281], ["N", 0.3333, 0.5, 0.2281], ["N", 0.5, 0.8333, 0.2281], ["N", 0.5, 0.3333, 0.2281], ["N", 0.6667, 0.6667, 0.2281], ["N", 0.8333, 1.0, 0.2281], ["N", 0.6667, 0.1667, 0.2281], ["N", 0.8333, 0.5, 0.2281], ["N", 0.0, 0.8333, 0.2281], ["N", 1.0, 0.3333, 0.2281], ["H", 0.3333, 1.0, 0.2492], ["H", 0.1667, 0.1667, 0.2492], ["H", 0.3333, 0.5, 0.2492], ["H", 0.5, 0.8333, 0.2492], ["H", 0.6667, 0.6667, 0.2492], ["H", 0.6667, 0.1667, 0.2492], ["H", 0.8333, 0.5, 0.2492], ["H", 0.0, 0.8333, 0.2492], ["H", 1.0, 0.3333, 0.2492], ["Pr", 0.3973, 0.8855, 0.8545], ["O", 0.5368, 0.9428, 0.7543], ["O", 0.1046, 0.7179, 0.8535], ["Mg", 0.7847, 0.9692, 0.8761], ["O", 0.7875, 0.4393, 0.8308], ["Pr", 0.0509, 0.8787, 0.873], ["Pr", 0.1826, 0.3933, 0.7984], ["O", 0.177, 0.0422, 0.8356], ["Mg", 0.8067, 0.9958, 0.9517], ["O", 0.9904, 0.8737, 0.7926], ["O", 0.992, 0.0948, 0.8758], ["O", 0.2795, 0.0052, 0.7409], ["Mg", 0.0054, 0.8501, 0.9489], ["O", 0.3077, 0.2992, 0.9045], ["Mg", 0.181, 0.0242, 0.7097], ["O", 0.3452, 0.6801, 0.9617], ["Mg", 0.5281, 0.4951, 0.7679], ["O", 0.3927, 0.6952, 0.8286], ["Pr", 0.6265, 0.7613, 0.8227], ["Pr", 0.4384, 0.9666, 0.714], ["Pr", 0.8837, 0.2523, 0.7023], ["O", 0.762, 0.9422, 0.791], ["O", 0.1068, 0.9667, 0.9174], ["O", 0.7812, 0.802, 0.6737], ["O", 0.4549, 0.3808, 0.6727], ["O", 0.5208, 0.5209, 0.9601], ["O", 0.7931, 0.2478, 0.7713], ["Mg", 0.959, 0.4457, 0.7567], ["O", 0.8836, 0.0951, 0.668], ["O", 0.8407, 0.6886, 0.9618], ["O", 0.738, 0.4869, 0.6686], ["O", 0.0561, 0.7146, 0.6712], ["O", 0.1187, 0.7272, 0.6127], ["Pr", 0.3683, 0.211, 0.8561], ["Mg", 0.9086, 0.9734, 0.6969], ["Mg", 0.063, 0.2799, 0.8616], ["O", 0.1356, 0.3116, 0.6203], ["O", 0.4731, 0.3295, 0.793], ["O", 0.8722, 0.6502, 0.8918], ["Mg", 0.6303, 0.4651, 0.8163], ["O", 0.2505, 0.7127, 0.7334], ["Pr", 0.5575, 0.2516, 0.6563], ["O", 0.3338, 0.0198, 0.8843], ["O", 0.1878, 0.3612, 0.9567], ["O", 0.4836, 0.989, 0.6211], ["Pr", 0.182, 0.607, 0.6872], ["Pr", 0.2593, 0.907, 0.6438], ["O", 0.6765, 0.8219, 0.6202], ["Mg", 0.817, 0.3148, 0.9453], ["Pr", 0.0764, 0.1624, 0.9211], ["Pr", 0.2329, 0.2338, 0.6549], ["O", 0.9814, 0.0041, 0.9625], ["O", 0.0726, 0.352, 0.7445], ["Mg", 0.4697, 0.4781, 0.7067], ["Mg", 0.7131, 0.6442, 0.8734], ["O", 0.8021, 0.3782, 0.9091], ["O", 0.2408, 0.3387, 0.843], ["Mg", 0.7366, 0.0517, 0.7605], ["Pr", 0.7254, 0.2069, 0.8161], ["O", 0.2274, 0.8438, 0.7892], ["Mg", 0.0613, 0.1727, 0.7417], ["Pr", 0.8258, 0.801, 0.7594], ["O", 0.3675, 0.7081, 0.8996], ["Pr", 0.3689, 0.5227, 0.8736], ["Pr", 0.9758, 0.0431, 0.8178], ["Pr", 0.715, 0.5152, 0.9312], ["O", 0.8544, 0.1801, 0.9613], ["O", 0.3217, 0.5151, 0.7019], ["Pr", 0.9195, 0.5434, 0.6376], ["O", 0.9975, 0.4027, 0.662], ["O", 0.6385, 0.8763, 0.9689], ["O", 0.6567, 0.319, 0.9611], ["O", 0.4516, 0.4769, 0.6167], ["Pr", 0.8602, 0.622, 0.7071], ["O", 0.3743, 0.5421, 0.7689], ["Mg", 0.2509, 0.5151, 0.7377], ["O", 0.6811, 0.6284, 0.7923], ["O", 0.5614, 0.5305, 0.8474], ["Pr", 0.5425, 0.7349, 0.9317], ["O", 0.4705, 0.1003, 0.8286], ["O", 0.1038, 0.4185, 0.8906], ["O", 0.9767, 0.49, 0.961], ["O", 0.7934, 0.1412, 0.6179], ["O", 0.9927, 0.8654, 0.7208], ["O", 0.1047, 0.5453, 0.7876], ["O", 0.8223, 0.6788, 0.6187], ["O", 0.5765, 0.5839, 0.9033], ["Pr", 0.007, 0.675, 0.8054], ["Pr", 0.3274, 0.0224, 0.9316], ["Mg", 0.3626, 0.3619, 0.9437], ["Pr", 0.3655, 0.7557, 0.7787], ["O", 0.6412, 0.9644, 0.8505], ["O", 0.7565, 0.9308, 0.9148], ["O", 0.0414, 0.9995, 0.6208], ["O", 0.8571, 0.0391, 0.7321], ["O", 0.6281, 0.561, 0.7314], ["Pr", 0.2958, 0.0865, 0.7882], ["Mg", 0.1329, 0.8018, 0.7485], ["Mg", 0.9586, 0.2414, 0.6391], ["O", 0.1737, 0.8431, 0.9604], ["O", 0.3173, 0.067, 0.6798], ["O", 0.8164, 0.8281, 0.8539], ["O", 0.1149, 0.1515, 0.7021], ["O", 0.6969, 0.3591, 0.6182], ["O", 0.6406, 0.1343, 0.6868], ["Mg", 0.8687, 0.8657, 0.6368], ["O", 0.3838, 0.8298, 0.673], ["O", 0.3283, 0.1853, 0.9603], ["Pr", 0.6441, 0.9691, 0.6507], ["O", 0.3474, 0.1559, 0.623], ["Pr", 0.6179, 0.5948, 0.6478], ["Pr", 0.1645, 0.5514, 0.9335], ["Pr", 0.9313, 0.4922, 0.8714], ["O", 0.1293, 0.1712, 0.7804], ["O", 0.9401, 0.6429, 0.7577], ["O", 0.9522, 0.2577, 0.8291], ["O", 0.954, 0.4797, 0.715]]}, "definitions": "The barrier for holes is the channel's valence edge less the insulator's, and that for electrons is the insulator's conduction edge less the channel's. By our own rule, the glass's valence edge passes over one filled level for every 20 anions, which in oxides usually puts it 0.2 to 0.7 eV under the highest, and with nitrogen can put it further. Its conduction edge passes over up to as many empty levels that are spread over fewer than ten atoms.", "run_times": ["r²SCAN and HSE06 on the channel's crystal in our DFT code (4 atoms): 11 s on 16 vCPUs (Intel Xeon).", "melt, quench and vibrations of the glass with PET-MAD, 6 runs (99 atoms): 1,389 to 1,573 s each on 4 vCPUs (AMD EPYC).", "r²SCAN relaxation of the glass in our DFT code, 6 runs (99 atoms): 199 to 1,887 s each on 16 vCPUs (Intel Xeon).", "levels of the glass in our DFT code, once with HSE06 and twice with dielectric-dependent PBE0, 6 runs (99 atoms): 348 to 487 s each on 16 vCPUs (Intel Xeon).", "melt and quench of the insulator on the channel with PET-MAD, 10 runs (285 atoms): 791 to 1,974 s each on 16 vCPUs (AMD EPYC, Intel Xeon).", "r²SCAN relaxation of the stack in our DFT code, 10 runs (375 atoms): 391 to 1,023 s each on 16 vCPUs (AMD EPYC, Intel Xeon)."]}